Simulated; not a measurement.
{"formula": "Na2UV2O6", "space_group": "C2/m", "property": "band gap", "method": {"name": "HSE06, without phonons or spin–orbit coupling", "program": "dft", "known_error": "We have no test on such magnets, and in our tests on four magnetic dioxides of actinides HSE06 missed the measured gap by 0.3 eV on average."}, "notes": ["The least direct gap is taken within one spin.", "HSE06 can hold up moments and open a false gap in a compound that is really a metal, as many with one d electron or a mixed valence are.", "Spin–orbit coupling, which is left out, splits a partly filled f shell, and may change this gap markedly.", "Coordinates of k are in the reciprocal axes of the conventional cell.", "The remaining notes are on the crystal's structure and ground state.", "The ground state's moments on uranium are the spins alone, without the orbital moments that spin–orbit coupling brings. The real moments on uranium, and their order, may be quite different, or they may vanish.", "r²SCAN+U can choose the wrong magnetic order, or give one to a crystal that really has none."], "caution": "The crystal's structure or ground state is in some doubt; see the notes after the results.", "structure": {"cell": {"a": 5.533, "b": 9.335, "c": 5.884, "beta": 110.29}, "sites": [["Na", "4g", 0, 0.1797, 0], ["U", "2c", 0, 0, 0.5], ["V", "4h", 0, 0.3415, 0.5], ["O", "4i", 0.2604, 0, 0.2936], ["O", "8j", 0.2329, 0.1772, 0.6923]], "relaxed_in": "r²SCAN+U (U = 1 eV on uranium and 1 eV on V)", "starting_structure": "a calculated one from the Alexandria database"}, "values": {"band_gap_eV": 0.97, "gap_type": "indirect", "valence_top_at": "zone-boundary point k = (0, 0, 0.5)", "conduction_bottom_at": "Γ", "least_direct_gap_eV": 1.03, "least_direct_gap_at": "zone-boundary point k = (0, 0, 0.5)", "band_gap_with_spin_orbit_eV": null, "sizes_of_the_largest_moments_within_atomic_spheres_μB": {"V": 1.84, "U": 1.02}}, "ground_state": {"method": "r²SCAN+U", "program": "dft", "energy_above_hull_meV_per_atom": 105, "band_gap_eV": 0.38, "band_gap_with_spin_orbit_eV": 0.39, "magnetic_order": "ferromagnetic", "kind_of_order_is_decided_in_this_method": false}, "notes_on_the_results": {"notes": ["Both edges belong to the majority spin.", "HSE06 with spin–orbit coupling isn't set up here for magnets. The change that the coupling makes in r²SCAN+U would leave a gap of 0.98 eV, but what it does to this partly filled shell there needn't hold in HSE06.", "The remaining notes are on the crystal's structure and ground state.", "The magnetic order is undecided, since the lowest states are too close to rank with confidence."]}, "run_times": {"this_property": ["HSE06 single point with band energies, 2 runs (11 atoms, 63 k-points, bands at 8 k-points, spin-polarised): 2.1 to 2.8 min each on 16 vCPUs (AMD EPYC).", "PBEsol+U single point, 2 runs (11 atoms, 3×3×3 k-mesh, spin-polarised): 12 to 20 s each on 4 vCPUs (Intel Xeon).", "PBEsol+U search for the lowest filling of the orbitals (11 atoms, 3×3×3 k-mesh, spin-polarised, light settings): 2.6 min on 4 vCPUs (Intel Xeon).", "Together these used 90 vCPU-minutes."]}}